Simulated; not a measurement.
{"material": "amorphous Zr₉₁Y₉ oxide", "family": "amorphous high-κ oxides", "design": {"base": "Zr", "second": "Y", "second_percent": 9, "third": null, "third_percent": 0, "fourth": null, "fourth_percent": 0, "nitrogen": 0}, "nominal_atomic_percent": {"O": 66.16, "Y": 3.05, "Zr": 30.8}, "method": "One cell of this glass, which learned potentials quenched from the melt and DFT then relaxed. One cell's values scatter about the glass's. Springs kept the hot anions from pairing. So fast a quench leaves more disorder than a real glass has, and the composition may really crystallise or unmix. VASP then calculated the cells in r²SCAN+rVV10 at one k-point, without spin. A learned potential proposes how the ions follow a strain or a field, and directions in which it slides are pinned. That can leave one cell's modulus a fifth too high. The moduli are Voigt's averages, an upper bound. Neighbours are counted within 1.32 times the cation's usual distance to its three nearest anions, and their means are over the cations. The mean bond length averages each kind of bond's median. The formation energy is from the elements' crystals and molecules, with no correction. The electrons' responses are plain r²SCAN's. The spectrum is of independent electrons on a finer mesh, with the empty bands raised by HSE06's shift. Tauc's line is fitted where α is 30,000 to 200,000 per cm, and no gap is given where it ends well below the cells' lowest transitions. The index is at 633 nm, from ε∞ in a finite field, with that spectrum's dispersion.", "check_against_measurements": {"summary": "Against measurements on dense films and bulk glasses of oxides and oxynitrides, this method's mean error, and its root-mean-square error in a change, were: density 1% low and 5% (45 cases); Young's modulus 18% low and 21% (29 cases); index 1% high and 3% (34 cases); dielectric constant κ 3% low and 37% (76 cases); Tauc gap 13% low and 23% (31 cases, and 1 with no value). Over amorphous materials of all sorts, they were 1% high and 2% for 50 bond lengths, and 1% high and 13% for 53 coordination numbers. No formation energy or thermal conductivity was compared.", "properties": {"density": {"bar": "met", "least_change_taken_as_resolved": "12%"}, "Young's modulus": {"bar": "missed, with an error in a change of 21% (23% among films), against a bar of 11% and 64% for predicting no change", "least_change_taken_as_resolved": "26%"}, "refractive index": {"bar": "missed, with an error in a change of 4.1% among films, against a bar of 3.5% and 19% for predicting no change", "least_change_taken_as_resolved": "7%"}, "dielectric constant κ": {"bar": "missed, with an error in a change of 37% (45% among films), against a bar of 15% and 90% for predicting no change", "least_change_taken_as_resolved": "57%"}, "Tauc gap": {"bar": "missed, with an error in a change of 23%, against a bar of 9% and 39% for predicting no change", "least_change_taken_as_resolved": "26%"}, "mean bond length": {"bar": "missed, with an error in a change of 2.7% among films, against a bar of 2% and 22% for predicting no change", "least_change_taken_as_resolved": "4%"}, "mean coordination number": {"bar": "missed, with an error in a change of 13% (15% among films), against a bar of 10% and 69% for predicting no change", "least_change_taken_as_resolved": "17%"}}}, "known_limit": "In the comparison with measurements, five of nine films with much La or Zr had a calculated κ of 1.6 to 1.8 times the measured one, though two of LaLuO₃ had a third too little. So a rise in κ that comes from adding either may not be real.", "atoms_in_the_cell": {"O": 65, "Y": 2, "Zr": 31}, "density_g_per_cm3": 5.785, "youngs_modulus_gpa": 167.1, "mean_coordination": 6.848, "mean_bond_length_angstrom": 2.162, "formation_energy_ev_per_atom": -3.701, "static_dielectric_constant": 31.72, "refractive_index": 2.24, "tauc_gap_ev": 5.092, "bulk_modulus_gpa": 123.498, "shear_modulus_gpa": 65.555, "electronic_dielectric_constant": 4.844, "hse06_gap_between_levels_at_gamma_ev": 4.885, "failures": [], "structure_from_the_learned_potential": {"cubic_cell_side_angstrom": 10.542, "positions_angstrom": {"O": [[4.666, 8.721, 6.749], [8.008, 7.105, 2.293], [3.407, 2.441, 7.173], [6.501, 9.095, 0.299], [4.878, 3.698, 3.427], [9.647, 9.118, 10.394], [8.646, 9.01, 7.483], [8.311, 4.261, 2.631], [1.236, 3.044, 0.856], [1.82, 1.556, 5.36], [8.853, 8.438, 4.73], [8.354, 10.067, 2.294], [4.145, 8.202, 0.728], [0.06, 5.128, 1.515], [0.803, 8.913, 2.962], [4.01, 0.248, 5.217], [2.992, 4.404, 5.286], [6.507, 2.675, 1.438], [6.918, 4.779, 4.875], [3.838, 5.61, 0.376], [5.339, 5.069, 7.022], [6.513, 0.985, 3.517], [9.844, 5.855, 4.203], [2.977, 6.031, 7.772], [0.35, 10.238, 8.238], [2.816, 8.721, 8.683], [0.638, 4.532, 9.117], [5.569, 3.872, 9.787], [0.656, 3.581, 3.764], [1.121, 7.271, 5.463], [3.274, 1.312, 3.027], [5.554, 2.553, 5.533], [8.921, 1.679, 8.666], [6.617, 5.659, 0.608], [3.744, 2.888, 0.821], [5.228, 6.139, 2.845], [0.385, 4.675, 6.397], [8.188, 4.193, 8.26], [8.976, 1.877, 3.444], [7.397, 0.851, 10.47], [1.733, 9.751, 0.653], [6.224, 7.252, 5.182], [6.532, 9.842, 8.366], [3.078, 4.019, 9.15], [10.13, 1.189, 0.506], [9.109, 6.434, 9.737], [8.293, 6.547, 6.688], [3.694, 7.102, 5.034], [0.863, 0.961, 2.628], [0.436, 7.47, 7.846], [6.175, 2.231, 8.175], [9.992, 0.125, 5.295], [4.034, 0.374, 8.341], [0.788, 2.352, 7.533], [1.771, 9.585, 6.114], [9.087, 3.555, 0.191], [5.974, 9.043, 2.875], [4.539, 0.489, 0.331], [2.234, 6.082, 2.618], [8.068, 2.531, 5.665], [3.308, 9.114, 3.314], [1.44, 7.051, 0.178], [2.114, 1.493, 9.543], [6.721, 9.761, 5.579], [5.631, 7.364, 8.781]], "Y": [[10.269, 2.472, 5.458], [5.551, 0.628, 6.773]], "Zr": [[2.739, 7.751, 6.765], [9.635, 5.719, 7.994], [10.269, 8.757, 6.208], [10.24, 10.028, 1.612], [1.814, 5.021, 0.362], [0.933, 8.602, 9.479], [8.733, 5.668, 0.995], [7.127, 2.946, 3.716], [10.092, 3.039, 2.149], [3.714, 2.381, 4.729], [6.039, 7.507, 1.466], [4.894, 5.484, 4.78], [2.078, 0.693, 7.436], [2.431, 1.289, 1.157], [4.763, 9.296, 9.519], [4.901, 8.883, 4.605], [1.212, 5.544, 4.326], [8.549, 10.29, 9.107], [2.427, 7.958, 1.854], [4.175, 2.283, 9.321], [1.935, 10.431, 4.084], [8.088, 6.531, 4.279], [2.127, 4.118, 7.32], [8.201, 10.411, 4.262], [4.671, 5.594, 8.962], [7.424, 2.789, 9.91], [5.129, 4.318, 1.433], [6.315, 0.279, 1.56], [0.128, 2.455, 9.516], [6.871, 3.719, 6.821], [6.801, 8.078, 7.077]]}}, "structure_relaxed_by_dft": {"cubic_cell_side_angstrom": 10.511, "positions_angstrom": {"O": [[4.646, 8.692, 6.759], [8.032, 7.149, 2.165], [3.391, 2.428, 7.186], [6.454, 9.097, 0.291], [4.836, 3.703, 3.44], [9.57, 9.065, 10.391], [8.692, 9.086, 7.397], [8.236, 4.352, 2.653], [1.198, 3.009, 0.863], [1.791, 1.539, 5.361], [8.726, 8.412, 4.574], [8.276, 10.112, 2.282], [4.113, 8.223, 0.72], [0.079, 5.12, 1.557], [0.756, 8.84, 2.96], [3.967, 0.234, 5.233], [2.962, 4.387, 5.289], [6.506, 2.669, 1.481], [6.962, 4.7, 4.926], [3.915, 5.658, 0.396], [5.359, 5.016, 7.018], [6.419, 0.978, 3.527], [9.804, 5.909, 4.199], [3.002, 6.021, 7.76], [0.354, 10.347, 8.437], [2.752, 8.758, 8.65], [0.667, 4.488, 9.089], [5.556, 3.839, 9.81], [0.615, 3.537, 3.776], [1.177, 7.199, 5.385], [3.241, 1.295, 3.037], [5.499, 2.572, 5.527], [8.863, 1.754, 8.617], [6.64, 5.658, 0.524], [3.677, 2.975, 0.885], [5.421, 6.095, 2.893], [0.364, 4.642, 6.374], [8.159, 4.259, 8.21], [8.905, 1.911, 3.428], [7.356, 0.867, 10.423], [1.683, 9.698, 0.665], [6.24, 7.188, 5.206], [6.546, 9.825, 8.337], [3.104, 4.04, 9.154], [10.031, 1.163, 0.482], [9.222, 6.485, 9.667], [8.435, 6.67, 6.621], [3.716, 7.06, 5.022], [0.825, 0.947, 2.611], [0.488, 7.465, 7.749], [6.142, 2.232, 8.177], [10.015, 0.049, 5.16], [4.044, 0.377, 8.315], [0.8, 2.333, 7.505], [1.683, 9.527, 6.13], [9.063, 3.58, 0.2], [5.935, 8.993, 2.86], [4.491, 0.553, 0.335], [2.294, 6.013, 2.566], [7.983, 2.268, 5.69], [3.261, 9.065, 3.339], [1.475, 6.993, 0.162], [2.139, 1.517, 9.544], [6.679, 9.709, 5.569], [5.65, 7.358, 8.759]], "Y": [[10.221, 2.407, 5.469], [5.549, 0.636, 6.748]], "Zr": [[2.707, 7.733, 6.759], [9.668, 5.685, 7.914], [10.166, 8.564, 6.009], [10.162, 9.983, 1.622], [1.887, 4.97, 0.418], [0.862, 8.531, 9.453], [8.753, 5.694, 0.912], [7.071, 2.93, 3.692], [10.027, 3.048, 2.137], [3.67, 2.356, 4.723], [6.017, 7.482, 1.415], [4.897, 5.44, 4.837], [2.069, 0.643, 7.47], [2.417, 1.279, 1.176], [4.746, 9.268, 9.459], [4.877, 8.834, 4.602], [1.19, 5.483, 4.251], [8.571, 10.308, 9.073], [2.398, 7.951, 1.838], [4.162, 2.273, 9.315], [1.866, 10.382, 4.11], [7.993, 6.454, 4.116], [2.127, 4.095, 7.327], [8.132, 10.417, 4.267], [4.704, 5.575, 8.942], [7.403, 2.796, 9.898], [5.143, 4.323, 1.456], [6.28, 0.288, 1.558], [0.141, 2.41, 9.482], [6.88, 3.629, 6.796], [6.835, 8.082, 7.058]]}}, "run_times": ["melt and quench on the learned potential PET-MAD-S 1.6, 6 runs (98 to 103 atoms): 7,035 to 7,481 s each on 4 vCPUs (AMD EPYC).", "r²SCAN+rVV10 relaxation in VASP, 6 runs (98 to 103 atoms): 426 to 1,625 s each on 16 vCPUs (AMD EPYC).", "r²SCAN response to a field in VASP, 4 runs (98 to 103 atoms): 944 to 2,523 s each on 16 vCPUs (AMD EPYC, Intel Xeon).", "r²SCAN+rVV10 force constants in VASP, 4 runs (98 to 103 atoms): 321 to 1,141 s each on 16 vCPUs (AMD EPYC, Intel Xeon).", "r²SCAN+rVV10 elastic constants in VASP, 5 runs (98 to 103 atoms): 701 to 1,173 s each on 16 vCPUs (AMD EPYC, Intel Xeon).", "HSE06 levels in VASP, 4 runs (98 to 103 atoms): 196 to 600 s each on 16 vCPUs (AMD EPYC, Intel Xeon).", "r²SCAN optical spectrum in VASP, 4 runs (98 to 103 atoms): 512 to 1,043 s each on 16 vCPUs (AMD EPYC, Intel Xeon).", "r²SCAN+rVV10 elastic constants in VASP, with no result: 879 s on 16 vCPUs (AMD EPYC)."]}